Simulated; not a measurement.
{"series": "dissociative adsorption, as the site changes (reaction: Zn(C₂H₅)₂(g) → ZnC₂H₅* + C₂H₅*; crystal: GaN; face: (10-10); cover of the other sites: none)", "what_changes": "the site", "about": "These values are gathered from the members' own records, and the series may have further members that aren't given here. A pair of members is compared in the methods that have both. The methods disagree on it if two put it in opposite orders, each by more than any stated margin, and it's otherwise too close to tell if one is within that margin. Signs are counted likewise. A percentage is null where the mean size is within the margin. Agreement between methods doesn't show that they're right.", "quantities": [{"quantity": "the reaction energy, in eV", "methods_and_checks": ["Plane-wave PAW DFT on slabs in the DFT code, with no zero-point terms. A learned potential proposed the structures, r²SCAN+rVV10 converged them, and any other method is a single point on those. This sort of step missed our check against measurements. Against 3 measured activation energies of hydrides' and HCl's sticking on Si(001) and Ge(001), with zero-point terms added and the lowest of our mechanisms for each, r²SCAN+rVV10 was off by 0.33 eV on average (98% of their mean size), and too low in each. On the same structures the error was 0.26 eV (77%) in HSE06-D3(BJ), 0.21 eV (62%) in rev-vdW-DF2, 0.19 eV (57%) in RPBE. An apparent activation energy of sticking is only a rough measure of the saddle's energy from the gas. RPBE has no dispersion term, so can put a state that dispersion binds, as it does a large adsorbed molecule, far too high. The methods' agreement is therefore also counted without it."], "members": [{"member": "at two bonded surface atoms (bare Ga and bare N)", "note": "In RPBE another of its products lies lower.", "r²SCAN+rVV10": -2.86, "HSE06-D3(BJ)": -2.97, "rev-vdW-DF2": -2.49, "RPBE": -1.31, "ωB97M-V": -2.89}, {"member": "at two top atoms that face each other across a trough (bare Ga and bare N)", "r²SCAN+rVV10": -2.28, "HSE06-D3(BJ)": -2.36, "rev-vdW-DF2": -1.89, "RPBE": -0.74, "ωB97M-V": -2.29}], "agreement": {"margin": 0.03, "all methods but RPBE": {"on_each_member's_sign": {"agree": 2, "disagree": 0}, "on_each_pair's_order": {"agree": 1, "disagree": 0}}, "all methods": {"on_each_member's_sign": {"agree": 2, "disagree": 0}, "on_each_pair's_order": {"agree": 1, "disagree": 0}}, "HSE06-D3(BJ) against r²SCAN+rVV10": {"on_each_member's_sign": {"agree": 2, "disagree": 0}, "on_each_pair's_order": {"agree": 1, "disagree": 0}, "mean_difference": -0.095, "mean_absolute_difference_as_percent_of_the_mean_size": 3.7, "mean_absolute_difference_in_changes_between_members_as_percent_of_their_mean_size": 5.2}, "rev-vdW-DF2 against r²SCAN+rVV10": {"on_each_member's_sign": {"agree": 2, "disagree": 0}, "on_each_pair's_order": {"agree": 1, "disagree": 0}, "mean_difference": 0.38, "mean_absolute_difference_as_percent_of_the_mean_size": 14.8, "mean_absolute_difference_in_changes_between_members_as_percent_of_their_mean_size": 3.4}, "ωB97M-V against r²SCAN+rVV10": {"on_each_member's_sign": {"agree": 2, "disagree": 0}, "on_each_pair's_order": {"agree": 1, "disagree": 0}, "mean_difference": -0.02, "mean_absolute_difference_as_percent_of_the_mean_size": 0.8, "mean_absolute_difference_in_changes_between_members_as_percent_of_their_mean_size": 3.4}, "RPBE against r²SCAN+rVV10": {"on_each_member's_sign": {"agree": 2, "disagree": 0}, "on_each_pair's_order": {"agree": 1, "disagree": 0}, "mean_difference": 1.54, "mean_absolute_difference_as_percent_of_the_mean_size": 60.1, "mean_absolute_difference_in_changes_between_members_as_percent_of_their_mean_size": 1.7}}}]}